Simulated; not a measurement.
{"formula": "Sc3MgAl12", "space_group": "P4/mmm", "property": "plasma frequency and Fermi velocity", "method": {"name": "r²SCAN", "program": "The DFT code and BoltzTraP2 26.3.1", "known_error": "In our tests on 28 metals, its plasma frequencies missed the measured ones by 13% in the median and were mostly too high, most of all in the magnets Fe and FeSn, at 1.7 and 2.6 times the measured."}, "notes": ["BoltzTraP2 interpolated the bands from 1296 irreducible k-points. The sums over the Fermi surface are at 300 K, without spin–orbit coupling. The plasma frequency is Drude's, unscreened. All electrons are taken to have one mean free path λ, which isn't calculated. Correlations that make electrons heavier are left out."], "values": {"plasma_frequency_eV": 5.28, "rms_fermi_velocity_1e5_m_per_s": 7.45, "resistivity_times_mean_free_path_1e-16_ohm_m2": 14.3, "lowest_plasma_frequency_eV": 4.54, "highest_plasma_frequency_eV": 5.61, "resistivity_times_mean_free_path_along_best_axis_1e-16_ohm_m2": 12.9, "resistivity_times_mean_free_path_along_worst_axis_1e-16_ohm_m2": 18.6}, "structure": {"cell": {"a": 4.086, "c": 16.395}, "sites": [["Sc", "1a", 0, 0, 0], ["Sc", "2g", 0, 0, 0.2491], ["Mg", "1b", 0, 0, 0.5], ["Al", "1c", 0.5, 0.5, 0], ["Al", "1d", 0.5, 0.5, 0.5], ["Al", "2h", 0.5, 0.5, 0.2496], ["Al", "4i", 0, 0.5, 0.1247], ["Al", "4i", 0, 0.5, 0.3754]], "relaxed_in": "r²SCAN", "starting_structure": "a calculated one from the Alexandria database"}, "ground_state": {"method": "r²SCAN", "program": "dft", "energy_above_hull_meV_per_atom": 17, "magnetic_order": "none"}, "notes_on_the_results": {"notes": ["The plasma frequency is 5.61 eV in the ab plane and 4.54 along c, with a root mean square of 5.28. On their own k-mesh, these sums have 0.33 states per eV and atom at the Fermi level.", "The resistivity times λ is 12.9 × 10⁻¹⁶ Ω m² in the ab plane and 18.6 along c, with a harmonic mean of 14.3."]}, "run_times": {"this_property": ["r²SCAN single point with band energies, 9 runs (16 atoms, 196 k-points): from 7 s (bands at 40 k-points) to 33 s (bands at 1,296 k-points) on 16 vCPUs (AMD EPYC), summing to 2.3 min.", "BoltzTraP2, band interpolation and Boltzmann transport, 5 runs (16 atoms, 10 bands): from 6 s (40 irreducible k-points) to 16 s (1,296 irreducible k-points) on 4 vCPUs (AMD EPYC), summing to 47 s.", "Together these used 39 vCPU-minutes."]}}